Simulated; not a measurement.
{"formula": "La2PtAuZn4", "space_group": "Amm2", "property": "electric field gradients and quadrupole couplings", "method": {"name": "r²SCAN", "program": "dft", "known_error": "These runs use's own PAW data, which differ from the ground state's."}, "notes": ["The gradients are for atoms at rest. Vzz is the tensor's principal value of largest size. A coupling is the size of eQVzz/h, for the isotope's tabulated quadrupole moment Q (Stone, IAEA, INDC(NDS)-0833, 2021). A site's number counts its element's sites in the structure's order.", "Spin–orbit coupling is left out, which can move the gradients at and beside Pt and Au. In our tests it moved some heavy elements' by next to nothing, and Bi's in Bi₂Se₃ by over half.", "We haven't compared a gradient at Pt with measurement, so the known error doesn't cover it."], "values": {"sites": {"La1": {"Vzz_1e21_V_per_m2": 9.64, "asymmetry": 0.02, "isotope": "139La", "quadrupole_coupling_size_MHz": 48.0, "highest_NQR_line_MHz": 10.3}, "La2": {"Vzz_1e21_V_per_m2": 7.35, "asymmetry": 0.38, "isotope": "139La", "quadrupole_coupling_size_MHz": 36.6, "highest_NQR_line_MHz": 7.73}, "Pt": {"Vzz_1e21_V_per_m2": 37.0, "asymmetry": 0.06}, "Au": {"Vzz_1e21_V_per_m2": 31.4, "asymmetry": 0.25, "Vzz_axis": "along c (towards a neighbouring La)", "isotope": "197Au", "quadrupole_coupling_size_MHz": 416, "highest_NQR_line_MHz": 210}, "Zn1": {"Vzz_1e21_V_per_m2": 3.17, "asymmetry": 0.55, "isotope": "67Zn", "quadrupole_coupling_size_MHz": 9.36, "highest_NQR_line_MHz": 2.67}, "Zn2": {"Vzz_1e21_V_per_m2": -1.9, "asymmetry": 0.34, "isotope": "67Zn", "quadrupole_coupling_size_MHz": 5.6, "highest_NQR_line_MHz": 1.64}}}, "structure": {"cell": {"a": 7.06, "b": 4.538, "c": 10.065}, "sites": [["La", "2a", 0, 0, 0], ["La", "2b", 0.5, 0, 0.1669], ["Pt", "2a", 0, 0, 0.2872], ["Au", "2b", 0.5, 0, 0.873], ["Zn", "4c", 0.1843, 0, 0.7127], ["Zn", "4c", 0.3091, 0, 0.4499]], "relaxed_in": "r²SCAN", "starting_structure": "a calculated one from the Open Quantum Materials Database"}, "ground_state": {"method": "r²SCAN", "program": "dft", "energy_above_hull_meV_per_atom": 24, "magnetic_order": "none"}, "notes_on_the_results": {"notes": ["By Löwdin's projections in the DFT code, Au's d orbitals hold 9.64 electrons, and dxy + dx²−y² − (dxz + dyz)/2 − dz² is +0.04, with z along the axis of Vzz. These counts move charge from anions to cations, so they compare only between sites with like neighbours, and to about 0.03 electron. A positive imbalance makes Vzz more positive, but uneven p orbitals, which aren't counted, often outweigh it.", "The gradient at Pt is what is left of large parts that cancel.", "The gradient at Au is less sure than the known error says. Those of linear gold(I) were 11 to 38% too small, and those of square-planar gold(III) up to 1.9 mm/s off, most of all where the measured one is near zero.", "At La1, La2, Pt, Zn1 and Zn2, a coarser mesh of k-points may change the gradient by up to a quarter, or by 0.04 × 10²¹ V/m² where it is small."]}, "run_times": {"this_property": ["r²SCAN single point with electric field gradients (8 atoms, 2,700 k-points): 4.0 min on 4 vCPUs (Intel Xeon).", "r²SCAN single point with electric field gradients on a coarser k-mesh as a check (8 atoms, 1,344 k-points): 83 s on 4 vCPUs (AMD EPYC).", "r²SCAN single point (8 atoms, 576 k-points): 56 s on 4 vCPUs (AMD EPYC).", "Together these used 25 vCPU-minutes."]}}